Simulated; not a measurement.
{"formula": "Ti2Se3", "space_group": "C2/m", "property": "orbital make-up of the electronic states", "method": {"name": "r²SCAN, with Löwdin's projections of the states", "program": "our DFT code", "known_error": "In our tests on 61 crystals, our DFT code and VASP agreed within 0.05 eV on a centre and 1 point on a share nine times in ten, but another choice of orbitals often changes a share by 10 to 60% of itself, and typically moves a centre by 0.1 eV, or by 0.3 for an early metal's d and 0.7 for a metal's p."}, "notes": ["Our DFT code projects the states on free atoms' orbitals, made orthogonal by Löwdin's method, and our own script averages over energy, so counts and shares are approximate.", "A shell's centre is the mean energy of the middle 80% of its filled states, over all its element's atoms, and its marks are the means around their 10% and 90% points. Its count includes its share of the bonds, so a formally empty shell has one too.", "Energies are from the Fermi level, and states are counted down to −17 eV. A shell may have gaps between its marks, so its centre is a mean and needn't be a level. Weight in a distant band can pull a mark far out, and the centre too.", "Densities of states are of both spins, and are converged to about 5%, except beside narrow peaks and in dips. Those at the Fermi level are averaged over about 0.1 eV, so beside a steep edge they take in its tail.", "The rest of the states lies in shells that aren't named, such as most elements' outer s, or in no orbital, as between the atoms. Most metals' empty p shells aren't projected on, so their neighbours' counts and shares take in part of that weight.", "These states are calculated without spin–orbit coupling, which would split Se 4p.", "The remaining notes are on the crystal's structure and ground state.", "Without a U, r²SCAN can turn an insulating sulfide or selenide with moments into a metal, as r²SCAN did GaV₄S₈ in our tests, though most such metals had no gap in HSE06 either.", "r²SCAN can give a metal moments that are too large, or that the real one lacks, and can choose the wrong order."], "caution": "The crystal's structure or ground state is in some doubt; see the notes after the results.", "values": {"filled_shells": {"Ti 3d": {"electrons_per_atom": 2.8, "centre_eV": -2.73, "lower_mark_eV": -6.9, "upper_mark_eV": -0.3}, "Se 4p": {"electrons_per_atom": 4.6, "centre_eV": -3.85, "lower_mark_eV": -5.6, "upper_mark_eV": -2.1}}, "states_at_the_fermi_level_per_eV_per_atom": 0.47, "mean_states_per_eV_per_atom_in_ranges_from_the_fermi_level": {"−1.5 to 0 eV": 0.3, "−0.3 to 0 eV": 0.53, "0 to 0.3 eV": 0.51, "0 to 1.5 eV": 1.14}, "shares_at_the_fermi_level_percent": {"Ti 3d": 84, "Se 4p": 13, "the rest": 3}, "states_at_the_fermi_level_per_eV_per_atom_of_its_element": {"Ti 3d": 0.98, "Se 4p": 0.1}}, "structure": {"cell": {"a": 6.271, "b": 10.864, "c": 6.389, "beta": 108.52}, "sites": [["Ti", "2a", 0, 0, 0], ["Ti", "2d", 0, 0.5, 0.5], ["Ti", "4g", 0, 0.3235, 0], ["Se", "4i", 0.2557, 0, 0.758], ["Se", "8j", 0.2491, 0.1676, 0.257]], "relaxed_in": "r²SCAN", "starting_structure": "a calculated one from the Open Quantum Materials Database"}, "ground_state": {"method": "r²SCAN", "program": "our DFT code", "energy_above_hull_meV_per_atom": 35, "magnetic_order": "antiferromagnetic", "kind_of_order_is_decided_in_this_method": false}, "notes_on_the_results": {"notes": ["Within 1.5 eV of the Fermi level the density of states, per eV and atom and averaged over about 0.1 eV, is highest (1.64) at +0.95 eV. Within 1.5 eV of the Fermi level it is lowest (0.060) at −1.10 eV.", "The remaining notes are on the crystal's structure and ground state.", "The crystal lies 35 meV per atom above another structure of this formula, one from OQMD in space group P2_1/m.", "The magnetic order is undecided, since the lowest states are too close to rank with confidence.", "In its magnetic order, a distortion strains the crystal by up to 0.5% and shifts atoms by up to 0.08 Å, which is averaged out in the structure that is given."]}, "run_times": {"this_property": ["Our DFT code, r²SCAN single point with density of states (20 atoms, 120 k-points, 770-point k-mesh for the density of states, spin-polarised): 3.7 min on 16 vCPUs (AMD EPYC)."]}}